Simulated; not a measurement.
{"formula": "Ca3As4", "space_group": "Fdd2", "property": "surface energy and band edges", "of": {"face": "(1 3 0)", "terminations": ["Ca (out of 3 Ca), with half a plane of As at 0.44 Å and 2 As at 2.18 Å beneath it as cut", "half a plane of As, with 2 Ca (out of 3 Ca) at 0.47 Å and 2 As at 0.92 Å beneath it as cut"]}, "method": {"name": "r²SCAN+rVV10 on a slab, with HSE06 for the band edges that are marked so", "program": "dft", "known_error": "In our tests on ten faces, ionisation energies were on average 0.4 eV off in HSE06 and 0.8 in r²SCAN, and up to 1.1 and 1.7 too low (MgO), and seven faces' affinities 0.3 and 0.4 eV off on average, and up to 0.9 and 1.2; the surface energy is untested."}, "notes": ["The band edges given are the crystal's own.", "Broken As–As bonds may be left dangling, and a face that rebonds can have a far lower energy and other band edges.", "The surface stress is rough: in our test on one face of a metal, it went from 0.8 to 1.9 N/m with the mesh and the thickness.", "The cut isn't flat, but goes round some atoms.", "The cut breaks 19.9 Ca–As (2.99 to 3.16 Å) and 0.8 As–As (2.54 Å) bonds per nm², for the two new faces together.", "The slab's two sides differ, so its energy and stress are their means, and any pair of numbers is in the order of the terminations.", "The slab is bare and stoichiometric. A learned potential (PET-OMat) chose its cut and starting positions, from which r²SCAN+rVV10 relaxed it, with its middle held. A reconstruction may have been missed."], "caution": "Some of these results are doubtful; see the notes after them.", "structure": {"cell": {"a": 14.242, "b": 16.889, "c": 5.686}, "sites": [["Ca", "8a", 0, 0, 0], ["Ca", "16b", 0.0045, 0.1669, 0.4563], ["As", "16b", 0.0831, 0.3312, 0.4636], ["As", "16b", 0.0889, 0.4949, 0.0034]], "relaxed_in": "r²SCAN+rVV10", "starting_structure": "a calculated one, made by putting other elements into a structure from the Materials Project or the Crystallography Open Database and relaxing it with the learned potential PET-OMat", "slab": {"atoms": 84, "thickness_A": 15.7, "surface_cell": {"a": 5.69, "b": 22.97, "gamma": 90.0}}}, "values": {"mean_surface_energy_J_per_m2": 0.79, "ionisation_energy_eV": [3.68, 4.1], "electron_affinity_eV": [3.0, 3.42], "ionisation_energy_hse06_eV": [3.79, 4.17], "electron_affinity_hse06_eV": [2.8, 3.19], "work_function_eV": [3.46, 3.87], "mean_tensile_surface_stress_averaged_over_directions_N_per_m": 0.8, "outer_atoms_move_out_from_slab_middle_A": [{"Ca": {"least": -0.47, "greatest": -0.25}}, {"As": {"least": -0.01, "greatest": 0.24}}]}, "ground_state": {"method": "r²SCAN+rVV10", "program": "dft", "energy_above_hull_meV_per_atom": 3, "magnetic_order": "none"}, "notes_on_the_results": {"notes": ["The slab has next to no gap, because its faces have states of their own or charge passes between them. Moments or a larger reconstruction could open a gap and lower the energy.", "HSE06 was run on a mesh that is coarse for a slab with no gap, so its band edges are less sure.", "Another cut of this face gives 0.78 J/m².", "The remaining notes are on the crystal's structure and ground state.", "At its size, the gap in r²SCAN+rVV10 is typically 20 to 40% too narrow, by our tests, and can be under half the real one."]}, "run_times": {"this_property": ["The learned potential PET-OMat, first guess at the structure, which DFT may not use (14 atoms): 9 s on 4 vCPUs (AMD EPYC).", "The learned potential PET-OMat, screening and relaxations of candidate slabs, 3 runs (at most 128 atoms): from 85 s (1 face) to 6.9 min (16 faces) on 16 vCPUs (Intel Xeon), summing to 9.9 min.", "r²SCAN+rVV10 relaxation in a fixed cell, 10 runs (cell with vacuum): from 30 s (28 atoms, 12 k-points, 6 steps) to 7.0 min (84 atoms, 15 k-points, 12 steps) on 16 vCPUs (AMD EPYC), summing to 27 min.", "r²SCAN+rVV10 single point, 19 runs: from 19 s (14 atoms, 130 k-points) to 5.8 min (84 atoms, 30 k-points, cell with vacuum) on 16 vCPUs (AMD EPYC), summing to 47 min.", "r²SCAN+rVV10 single point (14 atoms, 100 k-points): 31 s on 4 vCPUs (AMD EPYC).", "r²SCAN+rVV10 single point with band energies, 3 runs (84 atoms, cell with vacuum): from 6.3 min (30 k-points, bands at 13 k-points) to 8.5 min (30 k-points, bands at 14 k-points) on 16 vCPUs (AMD EPYC), summing to 22 min.", "r²SCAN+rVV10 single point with band energies (14 atoms, 75 k-points, bands at 1 k-point): 15 s on 4 vCPUs (AMD EPYC).", "HSE06 single point with band energies (14 atoms, 75 k-points, bands at 4 k-points): 71 s on 16 vCPUs (AMD EPYC).", "HSE06 single point, 3 runs (56 atoms, cell with vacuum): from 7.3 min (4 k-points) to 9.6 min (6 k-points) on 16 vCPUs, summing to 24 min.", "Together these used 35 vCPU-hours.", "These runs were for 5 cuts of its faces together."]}}